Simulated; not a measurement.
{"formula": "WRu2Pt4", "space_group": "C2/m", "property": "Bader charges", "method": {"name": "r²SCAN, with Bader's analysis of the density", "program": "our DFT code", "known_error": "In our tests on over 100 crystals, our DFT code's and VASP's mean charges of an element differed by 0.01 e in the median, and by about 0.3 e at most, in perchlorates, where our DFT code's match a calculation with all the electrons."}, "notes": ["Sites are numbered by element in the order of the structure's list, and are given only where an element's atoms differ by 0.05 e or more.", "A Bader charge is not an oxidation state: in a salt it's usually smaller, and in an alloy it also counts how the atoms share the space.", "Our own script averages the atoms' charges, and gives any maximum of the density on a bond between two like atoms of a non-metal or metalloid to those atoms.", "Electrons between the atoms, as in an electride, count as an atom's unless the density has a maximum there.", "The values leave out spin–orbit coupling."], "structure": {"cell": {"a": 8.635, "b": 3.888, "c": 6.242, "beta": 98.96}, "sites": [["W", "2a", 0, 0, 0], ["Ru", "4i", 0.2882, 0, 0.8693], ["Pt", "4i", 0.1468, 0, 0.4207], ["Pt", "4i", 0.4334, 0, 0.2762]], "relaxed_in": "r²SCAN", "starting_structure": "a calculated one from the Alexandria database"}, "values": {"mean_charges_e": {"W": 1.19, "Ru": 0.1, "Pt": -0.35}, "charges_of_unlike_sites_e": {"Pt1": -0.29, "Pt2": -0.41}, "mean_basin_volumes_Å3": {"W": 12.6, "Ru": 13.6, "Pt": 15.9}}, "ground_state": {"method": "r²SCAN", "program": "our DFT code", "energy_above_hull_meV_per_atom": 64, "magnetic_order": "none"}, "run_times": {"this_property": ["Our DFT code, r²SCAN single point with Bader charges (7 atoms, 864 k-points): 28 s on 4 vCPUs (AMD EPYC)."]}}